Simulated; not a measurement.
{"step": "WCl5* + AlH3* → AlH3Cl* + WCl4*", "face": "W(110)", "about": "Part of a network of reactions for the thermal atomic layer deposition of W on itself. The slab was cut from the crystal at rev-vdW-DF2's lattice (a = 3.172 Å), and is 6.7 Å thick, with its lowest 50% of atoms held. In rev-vdW-DF2's tests of this slab with Cl, CO and an adatom, a finer k-mesh than the energies' moved an energy of adsorption by up to 0.04 eV (2.1%), a wider cell (where the site was the same) by 0.010 eV (0.5%), and more held layers by 0.02 eV (0.8%), where the percentages are of those energies' mean size.", "method": "Plane-wave PAW DFT in our DFT code. rev-vdW-DF2 made the structures and vibrations, from starts that learned potentials proposed, and r²SCAN+rVV10, optB88-vdW and RPBE are single points on those structures. optB88-vdW is close kin to rev-vdW-DF2, so their agreement shows little, and RPBE has no dispersion, so it binds large fragments too weakly. A star marks what is adsorbed. Each fragment is alone in its cell on a clean face, where a film that grows is crowded and rough. Energies are electronic, with no zero-point energy unless they say so. The slab is W64, with its lowest 32 atoms held, in a cell of 1.14 nm² by 25 Å, with a dipole correction. Its k-mesh is 3×3 for structures and 3×3 for energies, which are extrapolated from a Gaussian smearing of 0.2 eV. Each energy had a search for lower electronic states. rev-vdW-DF2's also tested for a magnet, and the other methods have spin only where it found one. Wavenumbers are with the slab held still, so by the reduced mass the stretch of a bond to one of its atoms is too low, by up to about half where that atom is much the lighter. Reactants and products are each at their lowest found, and apart, from runs that aren't among those timed here. For a metal complex that any cycle doses, a whole silane, H2, O2, O3 and N2O, that is only among the forms in which it lands from the gas. Atoms count as bonded within 1.22 times the sum of their covalent radii plus 0.1 Å, and hollows of different stacking aren't told apart.", "search": "The learned potential PET-MAD began 36 scans and 80 guesses with the bonds half made, and refined the lowest. Another learned potential climbed from 32 copies of the lowest tops. A second search began from a low pose of WCl5* that DFT had relaxed. DFT tried 2 of the lowest paths, and a lower one may exist. Moves between sites and conformers are taken to be faster than the step. One calculator jumped between all these structures, which is the likely cause of any warning on its trajectory's energy.", "known_errors": ["Against 15 barriers of small molecules on Ru, Rh, Ir and NiAl, derived from measurements (three are those of functionals that match molecular beams, one of them RPBE), the mean absolute error was 0.41 eV (46% of the mean size) in rev-vdW-DF2, 0.50 (55%) in r²SCAN+rVV10, 0.35 (39%) in optB88-vdW and 0.16 (18%) in RPBE. On average rev-vdW-DF2 put the 7 from the gas 0.56 eV (77%) too low, the 5 splittings on the surface 0.29 eV (31%) too low and the 3 recombinations 0.28 eV (22%) too high. In rev-vdW-DF2, 29 differences between them of over 0.2 eV (0.87 on average) were 58% off, and 86% had the right sign. So rev-vdW-DF2 missed our pass mark (0.2 eV and 25%, with differences under 50% off and 85% right in sign). RPBE met it. Trends between faces are barely tested. No measured case had a halogen, a precursor or a large ligand, or was on Mo or a silicide.", "In all 26 whole reactions that were checked against tabulated enthalpies (of metal halides, carbonyls and RuO₄), all four methods put the way from the gaseous precursor to the film too far uphill, by a mean 1.6 to 1.9 eV a molecule (47% to 57% of the mean size). Their spread doesn't show this error, and how it's shared among the steps is unknown.", "A random 162 steps were searched again on PET-MAD alone, about three times as hard and from another seed. In rev-vdW-DF2 its top was over 0.1 eV lower (about 14% of a typical barrier) in 24, and that much higher in 11. Only 10 of the lower ones were converged saddles that lead to the products, and those were at most 0.5 eV lower.", "As a test of the program alone, VASP made r²SCAN+rVV10 single points on the same structures for 1099 steps of smaller fragments without spin. Its barriers differed from our DFT code's by a mean 0.004 eV (0.6% of their mean size), and by at most 0.03."], "outcome": "On the lowest proposed path DFT couldn't converge this step's saddle, so the barrier is only an estimate, which may be too high or too low. The top is no stationary point: DFT relaxed it with its reacting coordinates held where PET-MAD's path was highest, and with springs on any other bond within the adsorbate that was about to part. ", "reaction_energy_eV": {"rev-vdW-DF2": -0.84, "r²SCAN+rVV10": -0.93, "optB88-vdW": -0.86, "RPBE": -1.0, "range": "0.16 eV, 18% of their mean size (0.09 eV without RPBE)", "signs": "agree"}, "in_rev-vdW-DF2": {"apart": {"WCl5*": "W to 4 W; Cl to 1 W (×2); Cl to 2 W (×2)", "AlH3*": "Al to 3 W; H to 1 W (×2)", "AlH3Cl*": "Al to 3 W; H to 1 W (×3)", "WCl4*": "W to 4 W; Cl to 1 W (×3); Cl to 2 W"}, "at_the_top": {"bonds_to_the_slab_Å": {"W1–W(s)": [2.62, 2.81, 3.04, 3.05], "Cl2–W(s)": [2.46], "Cl3–W(s)": [2.5], "Cl4–W(s)": [2.46], "Cl5–W(s)": [2.52, 2.58, 2.62], "Al7–W(s)": [2.59, 2.66, 3.11], "H8–W(s)": [1.8], "H10–W(s)": [1.82]}, "own_bonds_Å": {"W1–Cl2": 2.44, "W1–Cl3": 2.4, "W1–Cl4": 2.43, "W1–Cl6": 2.36, "Al7–H8": 1.86, "Al7–H9": 1.58, "Al7–H10": 1.84}, "bader_charge_e": -1.5, "bader_charges_e": {"W1": 1.15, "Cl2": -0.54, "Cl3": -0.52, "Cl4": -0.53, "Cl5": -0.6, "Cl6": -0.53, "Al7": 1.89}, "work_function_eV": {"clean": 5.02, "with_it": 5.37}, "d_band_centre_of_the_bonded_atoms_when_clean_eV": 0.0, "largest_move_of_a_slab_atom_Å": 0.14, "wavenumbers_cm-1": "44 51 56 67 71 105 115 130 134 140 162 171 193 227 231 234 275 280 284 314 329 356 421 516 520 813 939 1566 1628 1917", "structure_Å": "W1 0.00 0.00 2.22; Cl2 -1.95 1.42 2.58; Cl3 -1.47 -1.87 2.53; Cl4 1.93 -1.45 2.55; Cl5 2.29 2.04 1.96; Cl6 0.46 0.61 4.45; Al7 5.46 2.23 2.23; H8 6.52 0.76 1.81; H9 5.20 2.13 3.79; H10 5.05 3.98 1.84; W(s) -1.07 -1.48 0.09; W(s) -1.90 1.15 0.13; W(s) 1.66 -1.42 0.10; W(s) 0.80 1.20 0.03; W(s) 3.59 1.12 0.01; W(s) 2.57 3.77 0.01; W(s) 6.28 1.10 0.05; W(s) 5.39 3.77 0.06"}}, "run_times": ["a search for a fragment's poses with the learned potential PET-MAD (70 atoms): 899 s on 16 vCPUs (AMD EPYC).", "a search for a step's saddles with the learned potential PET-MAD, 2 runs (74 atoms): 918 to 1,519 s each on 16 vCPUs (AMD EPYC).", "rev-vdW-DF2 search for a saddle and its ends in our DFT code, with the learned potential PET-MAD choosing the steps, 2 runs (74 atoms): 2,652 to 4,619 s each on 16 vCPUs (AMD EPYC, Intel Xeon).", "rev-vdW-DF2 relaxation of a slab in our DFT code (64 atoms): 78 s on 16 vCPUs (Intel Xeon).", "rev-vdW-DF2 single point on a slab in our DFT code, with a search for lower electronic states, 3 runs (64 to 74 atoms): 122 to 458 s each on 16 vCPUs (AMD EPYC, Intel Xeon).", "r²SCAN+rVV10 single point on a slab in our DFT code, with a search for lower electronic states, 2 runs (64 to 74 atoms): 139 to 151 s each on 16 vCPUs (AMD EPYC).", "optB88-vdW single point on a slab in our DFT code, with a search for lower electronic states, 2 runs (64 to 74 atoms): 45 to 89 s each on 16 vCPUs (AMD EPYC, Intel Xeon).", "RPBE single point on a slab in our DFT code, with a search for lower electronic states, 2 runs (64 to 74 atoms): 29 to 66 s each on 16 vCPUs (AMD EPYC).", "searches for saddles and their ends with a learned potential, and not DFT (74 atoms): 32 s on one shared H100.", "rev-vdW-DF2 force constants of an adsorbate by finite differences in our DFT code, 2 runs (74 atoms): 1,001 to 1,570 s each on 16 vCPUs (AMD EPYC, Intel Xeon)."]}